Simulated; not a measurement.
{"material": "R-3c Ga₂O₃(0001) on P6₃/mmc Ti(0001), which rearranged", "what": "A dielectric film's permittivity, and the inverse capacitance of its ideal interface, calculated in r²SCAN+rVV10", "check_against_measurements": "The interface capacitance from this method failed its check against measurements, so it is only an ideal, abrupt interface's and shouldn't be taken for a real device's. On six measured capacitors it did worse than guessing, being about 60 m²/F too low for two of amorphous Al₂O₃, for which sapphire stood in, and from 7 too low to 9 too high for the others. The permittivities were far better than guessing, but also missed the bars that were set beforehand: the static one through a few crystals with soft modes, and the electronic one narrowly.", "cell": {"method": "Both lattices are from r²SCAN+rVV10 in VASP, and the electrode is strained to fit the film. This is the pair's smallest fit, whose faces needn't be those that would grow. The learned potential PET-MAD, with D3's dispersion, relaxed 32 placings and chose the endings and how the two lie. r²SCAN+rVV10 in our DFT code then relaxed the stack to 0.01 eV/Å, within any symmetry that it nearly had, and with the electrode's last 3 Å held where that potential left it. The DFT runs have no spin. It wasn't searched for unstable modes, and nothing tests whether the two would react.", "film": {"bulk_lattice_lengths_A": [4.985, 4.985, 13.421], "atoms": 50, "thickness_between_outer_atoms_A": 20.9, "plane_at_the_interface_before_relaxing": "1 Ga"}, "electrode": {"bulk_lattice_lengths_A": [2.93, 2.93, 4.638], "atoms": 15, "thickness_between_outer_atoms_A": 9.6, "plane_at_the_interface_before_relaxing": "3 Ti", "strain_in_the_plane": "−1.8% and −1.8%"}, "shortest_distance_across": "2.08 Å, from the electrode's Ti to the film's O"}, "warnings": ["Some of these results are doubtful; see the notes after them."], "definitions": "The permittivity is along the film's normal. For a film of thickness t, 1/C per area is t/(ε ε₀) plus this one interface's inverse capacitance, and a capacitor's other interface adds its own. t counts from where the film would begin if all its atoms had the density of its middle, and each Å by which that plane is moved into the film adds 11.29/ε m²/F. A negative value only means that the film acts thinner than t. The added oxide thickness is the same quantity in Å of SiO₂. The electrode's imperfect screening is included. A small part of that, the Fermi level's rise within its bands, was worked out from its levels outside the program. Here t counts from 1.08 Å above the electrode's highest atom. Our DFT code's own output counts t from the input's dielectric_boundary, midway between the two sides, and lacks that small part, so it prints another value.", "with_relaxed_ions": {"method": "r²SCAN+rVV10, on 6×6 k-points with 0.15 eV of Gaussian smearing. A charged sheet over the film draws in 3×10¹² electrons per cm², and the values come from a straight line through the potential's change in the film. The ions relax in its field, at 0 K, with the film free along its normal and in shear but clamped in its plane. Constant forces cancel those that the first relaxation left.", "program": "Our DFT code (PAW, 500 eV)", "known_error": "The permittivity was a median of 4% from measurements at room temperature, on 39 crystals, but four of the five measured above 30 came out 18 to 110% too high. The inverse capacitance failed its check, and in trials on about 40 stacks a thicker film, a tighter relaxation or an electrode's finer k-mesh moved it by up to 0.8 m²/F, but for one that then fell into another structure.", "warnings": ["Some of these results are doubtful; see the notes after them."], "errors_from_the_lines_bend_and_any_leak_alone": {"permittivity": 0.4, "inverse_capacitance_m2_per_F": 0.2}, "static_permittivity": 17.8, "inverse_interface_capacitance_m2_per_F": -0.1, "added_oxide_thickness_A": 0.0, "notes_on_the_results": {"warnings": ["The gate stack's results may be inaccurate because the permittivity varies by 2.3% near the middle of the film. Use a thicker film of one material."]}}, "with_frozen_ions": {"method": "r²SCAN+rVV10, on 6×6 k-points with 0.15 eV of Gaussian smearing. A charged sheet over the film draws in 3×10¹² electrons per cm², and the values come from a straight line through the potential's change in the film. The ions are frozen.", "program": "Our DFT code (PAW, 500 eV)", "known_error": "The permittivity was 5% too high on average, against 36 measured crystals. This inverse capacitance wasn't compared with measurements. A k-mesh twice as fine moved it by up to 0.3 m²/F on ten electrodes. VASP repeated it within 0.5 on five of the six stacks that had a value in both codes.", "warnings": ["Some of these results are doubtful; see the notes after them."], "errors_from_the_lines_bend_and_any_leak_alone": {"permittivity": 0.01, "inverse_capacitance_m2_per_F": 0.1}, "electronic_permittivity": 3.96, "inverse_interface_capacitance_m2_per_F": -0.1, "added_oxide_thickness_A": 0.0, "notes_on_the_results": {"warnings": ["The gate stack's results may be far off because 1.3% of the carriers leaked into the film. Try fewer carriers or a smaller smearing width. If the film atoms closest to the channel are conducting, move dielectric_boundary past them."]}}, "bulk_crystal": {"method": "The dielectric response of the film's bulk crystal in r²SCAN+rVV10, along the film's normal, at 0 K and in a fixed cell", "program": "our DFT code", "known_error": "Against measurements, the electronic value was 5% too high on average (41 crystals). The static one was a median of 5% off (43), but up to 60% too high where a mode is soft, and over three times too high in rutile.", "pressure_at_this_lattice_GPa": -1.2, "static_permittivity": 17.9, "electronic_permittivity": 3.95}, "structure": {"about": "As relaxed above. The first 50 atoms are the film's.", "cell_in_the_plane_A": [[4.985, 0.0], [-2.493, 4.318]], "symbols": "Ga O O O Ga Ga O O O Ga Ga O O O Ga Ga O O O Ga Ga O O O Ga Ga O O O Ga Ga O O O Ga Ga O O O Ga Ga O O O Ga Ga O O O Ga Ti Ti Ti Ti Ti Ti Ti Ti Ti Ti Ti Ti Ti Ti Ti", "positions_A": "2.78 3.97 37.95; 2.06 -0.29 37.86; 4.34 1.15 37.86; 1.95 2.40 37.86; 0.29 2.53 36.98; 2.78 1.09 36.62; 1.06 3.87 35.63; -1.25 2.52 35.63; 1.07 1.19 35.63; 5.28 -0.35 34.75; 0.29 2.53 34.21; 2.02 2.66 33.37; -0.69 3.96 33.37; 4.53 0.97 33.37; 2.78 1.09 32.57; 2.78 3.97 31.95; 3.54 2.40 31.15; 1.27 1.09 31.15; 3.54 -0.22 31.15; 0.29 2.53 30.33; 2.79 1.09 29.73; -0.46 1.22 28.92; 1.81 2.53 28.92; -0.46 3.84 28.92; 2.79 3.96 28.10; 0.29 2.52 27.50; 1.05 0.96 26.69; 1.27 3.96 26.69; 3.54 2.65 26.68; 2.79 1.09 25.87; 2.79 3.96 25.27; 2.03 -0.22 24.45; 4.30 1.08 24.46; 2.03 2.39 24.45; 0.29 2.53 23.64; 2.79 1.08 23.03; 1.06 3.83 22.23; -1.21 2.53 22.24; 1.05 1.22 22.21; -2.19 3.96 21.43; 0.30 2.53 20.80; 2.05 2.68 19.99; 1.84 -0.35 19.99; 4.46 0.99 19.99; 2.78 1.11 19.04; 0.29 -0.32 18.68; 3.49 2.59 17.58; 1.24 1.10 17.95; 3.64 -0.14 17.65; 0.40 2.44 17.08; -1.84 3.24 6.00; -1.01 1.81 8.19; -1.85 3.33 10.51; 3.80 1.79 12.74; 3.26 2.86 15.53; 3.14 0.37 6.00; 1.48 3.24 8.19; 3.12 0.22 10.53; 1.84 3.53 12.92; 3.58 0.19 15.57; 0.65 1.80 6.00; 1.48 0.37 8.19; 0.89 1.75 10.89; 1.86 0.01 13.16; 0.70 1.89 14.62"}, "notes_on_the_results": {"warnings": ["The electrode's bonds have changed by 0.21 Å rms since it was joined, so it may no longer have the named structure."]}, "run_times": ["structure search with the learned potential PET-MAD and D3 (65 atoms): 175 s on 16 vCPUs (AMD EPYC).", "r²SCAN+rVV10 relaxation of the stack in our DFT code (65 atoms): 538 s on 16 vCPUs (AMD EPYC).", "r²SCAN+rVV10 gating of the stack with frozen ions in our DFT code (65 atoms): 374 s on 16 vCPUs (AMD EPYC).", "r²SCAN+rVV10 gating of the stack with relaxed ions in our DFT code (65 atoms): 1,522 s on 16 vCPUs (AMD EPYC).", "r²SCAN+rVV10 dielectric response of the bulk crystal in our DFT code (10 atoms): 63 s on 16 vCPUs (AMD EPYC)."]}